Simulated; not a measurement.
{"material": "amorphous SiZrO₄ on monolayer WSe₂", "family": "amorphous insulators on monolayer channels", "design": {"channel": "WSe2", "host": "Si", "guest": "Zr", "share": 0.5, "nitrogen": 0}, "what": "one cell of amorphous SiZrO₄", "formula": "Zr18O72Si18", "method": "Quenched from the melt with the learned potential PET-MAD, which also gave the vibrations, and relaxed with its cell in r²SCAN (our DFT code). The gap with vibrations is from one snapshot, so its difference from the gap at rest is noisy. A gap is at Γ. It passes over one filled level for every 20 anions, and up to as many empty ones that are spread over fewer than ten atoms. The optical permittivity is from r²SCAN in VASP.", "check_against_measurements": {"summary": "This method failed its check, against 20 barriers for holes by photoemission on MoS₂ and WS₂ of one or more layers. A change of insulator was 1.31 eV off (root mean square), where 0.5 was allowed and predicting no change gives 1.28. The values were 1.0 eV off, and the worst, one each of TiO₂ and ZnO, 2.5 eV. Three changes of channel on silica were 0.95 eV off, against 0.57. Six conduction edges by internal photoemission were from 0.4 eV too low to 1.4 eV too high. These figures are from before hydrogen was tethered to the anions in the melt. The channel's gap, which the barrier for electrons subtracts, is unchecked, as are the density, the permittivity and the bonds.", "properties": {}}, "caveats": ["By our own rule, a cell is partly crystallised if its cations' strongest Bragg peak is over half a perfect crystal's. Glassy ones have 0.15 to 0.4 of it, and some lie between.", "The hybrid's gaps of these glasses can miss those of real films by about 2 eV either way. Silica's is 9.9 eV against a measured 8.9 (Afanas'ev and Stesmans, 2000)."], "quench_ps": 13.8, "partly_crystallised": false, "density_g_cm3": 3.383, "optical_permittivity_zz": 2.992, "gap_ev": {"r2scan": 4.615, "hse06": 5.742, "dielectric_dependent_pbe0": 7.359, "dielectric_dependent_pbe0_with_vibrations": 7.357}, "cations": {"Si": {"anions_around": 4.0, "median_bond_angstrom": 1.627}, "Zr": {"anions_around": 5.944, "median_bond_angstrom": 2.106}}, "largest_force_left_ev_angstrom": 0.033, "structure_from_learned_potential": {"lattice_angstrom": [[11.753, 0.0, 0.0], [0.0, 11.753, 0.0], [0.0, 0.0, 11.753]], "sites_fractional": [["Si", 0.3021, 0.5363, 0.2577], ["O", 0.523, 0.4355, 0.1415], ["O", 0.4523, 0.2717, 0.3076], ["Si", 0.1782, 0.2572, 0.769], ["O", 0.2987, 0.3829, 0.9873], ["O", 0.0497, 0.0308, 0.3545], ["O", 0.3677, 0.8623, 0.1682], ["Zr", 0.6445, 0.1276, 0.5831], ["O", 0.4531, 0.2431, 0.9744], ["O", 0.7186, 0.0108, 0.9486], ["O", 0.0038, 0.8192, 0.2677], ["O", 0.967, 0.8137, 0.6235], ["O", 0.7447, 0.1454, 0.4497], ["O", 0.4006, 0.6116, 0.1939], ["Zr", 0.1739, 0.1046, 0.241], ["Si", 0.0597, 0.7356, 0.6958], ["Zr", 0.8339, 0.9279, 0.6502], ["O", 0.654, 0.9365, 0.5618], ["Si", 0.0986, 0.5873, 0.5244], ["Zr", 0.3564, 0.188, 0.4402], ["O", 0.8432, 0.3062, 0.757], ["Si", 0.7156, 0.8843, 0.8972], ["Zr", 0.5812, 0.1209, 0.0004], ["O", 0.2302, 0.557, 0.5458], ["O", 0.1261, 0.3354, 0.6684], ["O", 0.5952, 0.8633, 0.8383], ["O", 0.5945, 0.6434, 0.0835], ["Zr", 0.8099, 0.1673, 0.8483], ["O", 0.0289, 0.7244, 0.8281], ["O", 0.0139, 0.6465, 0.1011], ["O", 0.9222, 0.4987, 0.2232], ["O", 0.917, 0.0079, 0.1658], ["Si", 0.3847, 0.3324, 0.892], ["Si", 0.4438, 0.885, 0.0565], ["O", 0.4456, 0.4958, 0.5888], ["Zr", 0.6288, 0.2201, 0.3197], ["O", 0.4931, 0.6792, 0.7755], ["O", 0.2333, 0.8683, 0.425], ["O", 0.6586, 0.2153, 0.8831], ["Zr", 0.9117, 0.1259, 0.3987], ["Si", 0.9454, 0.523, 0.0864], ["O", 0.6548, 0.7525, 0.4397], ["Si", 0.5312, 0.5655, 0.1796], ["Zr", 0.2997, 0.9015, 0.5992], ["Zr", 0.0537, 0.8812, 0.4525], ["Zr", 0.0217, 0.6428, 0.2787], ["O", 0.4692, 0.4265, 0.8435], ["Si", 0.3377, 0.4784, 0.5082], ["O", 0.6595, 0.2855, 0.6345], ["O", 0.9561, 0.2946, 0.3938], ["Zr", 0.4116, 0.3067, 0.1443], ["Zr", 0.8484, 0.434, 0.3921], ["Si", 0.0598, 0.0774, 0.6496], ["O", 0.9836, 0.8525, 0.036], ["Zr", 0.5321, 0.5249, 0.7289], ["O", 0.5303, 0.1625, 0.4634], ["O", 0.3968, 0.8824, 0.7372], ["O", 0.8266, 0.4167, 0.5565], ["O", 0.1843, 0.7815, 0.6621], ["O", 0.0384, 0.1975, 0.1566], ["O", 0.4501, 0.0128, 0.0079], ["O", 0.295, 0.3454, 0.5092], ["O", 0.0434, 0.4839, 0.4485], ["O", 0.0409, 0.6068, 0.6459], ["O", 0.4146, 0.7999, 0.9514], ["O", 0.1182, 0.2632, 0.8928], ["O", 0.5761, 0.8658, 0.102], ["O", 0.8946, 0.9685, 0.4913], ["O", 0.8236, 0.6152, 0.3779], ["O", 0.2768, 0.414, 0.1999], ["Zr", 0.149, 0.3134, 0.0481], ["O", 0.8191, 0.8453, 0.8137], ["O", 0.952, 0.0372, 0.7253], ["O", 0.5494, 0.9335, 0.3498], ["O", 0.2626, 0.203, 0.1306], ["O", 0.3424, 0.0626, 0.5526], ["O", 0.0129, 0.1686, 0.5539], ["O", 0.4445, 0.8366, 0.5009], ["O", 0.7355, 0.753, 0.2231], ["O", 0.8233, 0.1774, 0.2442], ["O", 0.1238, 0.977, 0.5804], ["O", 0.7467, 0.7873, 0.9989], ["O", 0.6072, 0.5875, 0.2952], ["O", 0.3146, 0.2773, 0.7866], ["O", 0.364, 0.5165, 0.3798], ["O", 0.7047, 0.3644, 0.343], ["Si", 0.5794, 0.8662, 0.4672], ["Si", 0.6616, 0.7602, 0.107], ["O", 0.8536, 0.5682, 0.9955], ["O", 0.1829, 0.6044, 0.2673], ["O", 0.1844, 0.2135, 0.3859], ["O", 0.3324, 0.0629, 0.3117], ["Si", 0.4692, 0.8055, 0.8234], ["O", 0.0665, 0.6989, 0.4452], ["Si", 0.706, 0.6754, 0.3371], ["Si", 0.7601, 0.3763, 0.6709], ["Zr", 0.9212, 0.7259, 0.9527], ["Si", 0.9077, 0.1442, 0.1373], ["O", 0.1608, 0.1268, 0.7271], ["O", 0.6951, 0.4869, 0.7224], ["O", 0.1394, 0.9623, 0.1565], ["O", 0.5853, 0.1869, 0.1548], ["Si", 0.0134, 0.9089, 0.1565], ["O", 0.742, 0.0641, 0.7151], ["O", 0.8705, 0.1767, 0.0105], ["Zr", 0.3776, 0.9019, 0.3307], ["Zr", 0.102, 0.3152, 0.4995], ["O", 0.0264, 0.4247, 0.043]]}, "structure_after_r2scan": {"lattice_angstrom": [[11.404, 0.028, -0.149], [0.028, 12.053, 0.343], [-0.149, 0.343, 11.796]], "sites_fractional": [["Si", 0.3037, 0.5414, 0.2594], ["O", 0.5268, 0.4458, 0.1453], ["O", 0.4564, 0.2758, 0.3079], ["Si", 0.1712, 0.2541, 0.7684], ["O", 0.2853, 0.3859, 0.9817], ["O", 0.0458, 0.0313, 0.3522], ["O", 0.3654, 0.8661, 0.1675], ["Zr", 0.6366, 0.1242, 0.585], ["O", 0.449, 0.251, 0.9844], ["O", 0.716, 0.0096, 0.9461], ["O", 0.007, 0.8224, 0.2656], ["O", 0.9648, 0.8081, 0.6214], ["O", 0.7516, 0.1521, 0.4637], ["O", 0.4034, 0.6182, 0.1958], ["Zr", 0.1712, 0.1097, 0.2436], ["Si", 0.065, 0.7297, 0.6921], ["Zr", 0.8356, 0.9258, 0.6507], ["O", 0.6619, 0.9313, 0.5594], ["Si", 0.0955, 0.5842, 0.5266], ["Zr", 0.3607, 0.1875, 0.4374], ["O", 0.8335, 0.2909, 0.7456], ["Si", 0.7204, 0.8863, 0.9024], ["Zr", 0.5739, 0.1214, 0.0022], ["O", 0.2303, 0.5463, 0.5464], ["O", 0.1203, 0.3323, 0.6626], ["O", 0.5992, 0.8554, 0.8432], ["O", 0.6045, 0.65, 0.091], ["Zr", 0.7987, 0.1591, 0.8467], ["O", 0.0437, 0.7245, 0.826], ["O", 0.0175, 0.6513, 0.1041], ["O", 0.9127, 0.5094, 0.221], ["O", 0.9134, 0.003, 0.1479], ["Si", 0.3772, 0.3361, 0.8946], ["Si", 0.4413, 0.8851, 0.0549], ["O", 0.4496, 0.4935, 0.5933], ["Zr", 0.6359, 0.2121, 0.3143], ["O", 0.4918, 0.6786, 0.7845], ["O", 0.2335, 0.8767, 0.4239], ["O", 0.6403, 0.2041, 0.8678], ["Zr", 0.9153, 0.1291, 0.4066], ["Si", 0.9445, 0.5336, 0.0866], ["O", 0.6603, 0.748, 0.447], ["Si", 0.5368, 0.5703, 0.1846], ["Zr", 0.3063, 0.9037, 0.5976], ["Zr", 0.0554, 0.8793, 0.4556], ["Zr", 0.0153, 0.6486, 0.2821], ["O", 0.4629, 0.4303, 0.8463], ["Si", 0.341, 0.4731, 0.5091], ["O", 0.6388, 0.2798, 0.625], ["O", 0.9561, 0.2993, 0.3887], ["Zr", 0.4095, 0.3214, 0.147], ["Zr", 0.8436, 0.4335, 0.3854], ["Si", 0.0668, 0.0737, 0.6501], ["O", 0.005, 0.8563, 0.0325], ["Zr", 0.5309, 0.5295, 0.7339], ["O", 0.5351, 0.1365, 0.4453], ["O", 0.3946, 0.8792, 0.7421], ["O", 0.8102, 0.4093, 0.5467], ["O", 0.1888, 0.7761, 0.6465], ["O", 0.0281, 0.1948, 0.1492], ["O", 0.4448, 0.0112, 0.0004], ["O", 0.3005, 0.3421, 0.5075], ["O", 0.0368, 0.4859, 0.4522], ["O", 0.0437, 0.604, 0.649], ["O", 0.413, 0.7989, 0.9568], ["O", 0.1016, 0.2607, 0.8862], ["O", 0.5781, 0.867, 0.1018], ["O", 0.8989, 0.9712, 0.4943], ["O", 0.8338, 0.6155, 0.3836], ["O", 0.2813, 0.4265, 0.1991], ["Zr", 0.1338, 0.3124, 0.0388], ["O", 0.827, 0.8498, 0.8219], ["O", 0.9563, 0.0299, 0.7216], ["O", 0.5566, 0.9254, 0.3434], ["O", 0.2558, 0.2186, 0.1369], ["O", 0.3531, 0.0654, 0.5586], ["O", 0.0207, 0.1676, 0.5522], ["O", 0.4493, 0.8401, 0.5025], ["O", 0.7407, 0.7582, 0.2333], ["O", 0.8204, 0.1604, 0.2486], ["O", 0.1296, 0.977, 0.5832], ["O", 0.7593, 0.796, 0.0107], ["O", 0.6135, 0.5883, 0.3034], ["O", 0.31, 0.2778, 0.7922], ["O", 0.3701, 0.5151, 0.382], ["O", 0.7067, 0.3571, 0.326], ["Si", 0.5872, 0.863, 0.4666], ["Si", 0.6688, 0.7654, 0.1134], ["O", 0.8574, 0.5839, 0.987], ["O", 0.1808, 0.605, 0.2745], ["O", 0.1843, 0.2131, 0.3853], ["O", 0.336, 0.0664, 0.3126], ["Si", 0.4697, 0.8001, 0.8307], ["O", 0.0668, 0.6984, 0.4464], ["Si", 0.7111, 0.6768, 0.3457], ["Si", 0.7452, 0.3651, 0.6608], ["Zr", 0.9353, 0.7364, 0.9505], ["Si", 0.8968, 0.1371, 0.1353], ["O", 0.1641, 0.1263, 0.7314], ["O", 0.6904, 0.4726, 0.7183], ["O", 0.1449, 0.9726, 0.1622], ["O", 0.5844, 0.1796, 0.1552], ["Si", 0.0195, 0.9118, 0.1524], ["O", 0.7377, 0.0556, 0.7152], ["O", 0.8431, 0.1807, 0.0139], ["Zr", 0.3793, 0.9068, 0.3263], ["Zr", 0.1046, 0.3173, 0.4953], ["O", 0.023, 0.4332, 0.0494]]}, "run_times": ["r²SCAN and HSE06 on the channel in our DFT code, 2 runs (3 to 12 atoms): 24 to 45 s each on 16 vCPUs (AMD EPYC, Intel Xeon).", "melt, quench and vibrations of the glass with PET-MAD, 6 runs (108 atoms): 3,154 to 3,234 s each on 4 vCPUs (AMD EPYC).", "r²SCAN relaxation of the glass in our DFT code, 6 runs (108 atoms): 109 to 678 s each on 16 vCPUs (AMD EPYC, Intel Xeon).", "levels of the glass in our DFT code, once with HSE06 and twice with dielectric-dependent PBE0, 6 runs (108 atoms): 219 to 726 s each on 16 vCPUs (AMD EPYC, Intel Xeon).", "melt and quench of the film with PET-MAD, 16 runs (138 atoms): 2,340 to 4,537 s each on 4 vCPUs (AMD EPYC).", "relaxation of the sheet on the film with PET-MAD and D3, 16 runs (174 atoms): 453 to 1,020 s each on 4 vCPUs (AMD EPYC).", "r²SCAN+rVV10 relaxation of the stack in our DFT code, 15 runs (174 atoms): 90 to 253 s each on 16 vCPUs (AMD EPYC, Intel Xeon).", "r²SCAN+rVV10 relaxation of the stack in our DFT code, with no result as it stopped with an error, 2 runs: 234 to 244 s each on 16 vCPUs (AMD EPYC)."]}